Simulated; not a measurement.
{"formula": "Li3Pa3ZrSe8", "space_group": "R-3m", "property": "Bader charges", "method": {"name": "r²SCAN, with Bader's analysis of the density", "program": "our DFT code", "known_error": "In our tests on over 100 crystals, our DFT code's and VASP's mean charges of an element differed by 0.01 e in the median, and by about 0.3 e at most, in perchlorates, where our DFT code's match a calculation with all the electrons."}, "notes": ["Sites are numbered by element in the order of the structure's list, and are given only where an element's atoms differ by 0.05 e or more.", "A Bader charge is not an oxidation state: in a salt it's usually smaller, and in an alloy it also counts how the atoms share the space.", "Our own script averages the atoms' charges, and gives any maximum of the density on a bond between two like atoms of a non-metal or metalloid to those atoms.", "Electrons between the atoms, as in an electride, count as an atom's unless the density has a maximum there.", "The values leave out spin–orbit coupling.", "The remaining notes are on the crystal's structure and ground state.", "Few compounds of Pa have been made, so a missing competing phase is likelier than usual.", "A partly filled 5f shell has several states in r²SCAN, and a calculation can end in one that is up to 0.1 eV per atom above the lowest, with another gap and another ranking of the magnetic orders.", "r²SCAN puts the filled 5f levels of protactinium too high and the empty ones too low, which can close a gap.", "r²SCAN can give a metal moments that are too large, or that the real one lacks, and can choose the wrong order."], "caution": "The crystal's structure or ground state is in some doubt; see the notes after the results.", "structure": {"cell": {"a": 8, "c": 19.989}, "sites": [["Li", "9d", 0.5, 0, 0.5], ["Pa", "9e", 0.5, 0, 0], ["Zr", "3a", 0, 0, 0], ["Se", "6c", 0, 0, 0.2444], ["Se", "18h", 0.1592, 0.8408, 0.083]], "relaxed_in": "r²SCAN", "starting_structure": "a calculated one from the Alexandria database"}, "values": {"mean_charges_e": {"Li": 0.91, "Pa": 1.9, "Zr": 1.85, "Se": -1.28}, "charges_of_unlike_sites_e": {"Se1": -1.34, "Se2": -1.26}, "mean_basin_volumes_Å3": {"Li": 4.0, "Pa": 22.0, "Zr": 14.7, "Se": 34.5}}, "ground_state": {"method": "r²SCAN", "program": "our DFT code", "energy_above_hull_meV_per_atom": 41, "magnetic_order": "antiferromagnetic"}, "notes_on_the_results": {"notes": ["The remaining notes are on the crystal's structure and ground state.", "The ground state's moments on protactinium are the spins alone, without the orbital moments that spin–orbit coupling brings. The real moments on protactinium, and their order, may be quite different, or they may vanish.", "Spin–orbit coupling takes the ground state's density of states at the Fermi level from 0.49 to 0.80 per eV per atom. So large a change may come from a sharp peak, and is then unreliable."]}, "run_times": {"this_property": ["Our DFT code, r²SCAN single point with Bader charges (30 atoms, 200 k-points, spin-polarised): 2.7 min on 16 vCPUs (Intel Xeon)."]}}